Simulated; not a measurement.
{"series": "On the (10-14) face of a dichloride of the CdCl₂ type, a metal atom takes 1 acac in exchange for the surface's halide", "what_changes": "the compound", "about": "These values are gathered from the members' own records, and the series may have further members that aren't given here. A pair of members is compared in the methods that have both. The methods disagree on it if two put it in opposite orders, each by more than any stated margin, and it's otherwise too close to tell if one is within that margin. Signs are counted likewise. A percentage is null where the mean size is within the margin. Agreement between methods doesn't show that they're right.", "quantities": [{"quantity": "the energy to take up the last ligand from its acid, in eV", "methods_and_checks": ["A model of a step in thermal atomic layer etching. Materials and reagents are varied systematically, so this pair needn't be a known or workable etch. Each value is the energy of its equation's right side less the left, so a large positive one is a very unfavourable step. What isn't in square brackets is a gas. Each gas is the one written molecule, though some would condense or form dimers, as those of Al and Ga do strongly. Plane-wave PAW DFT, with no zero-point terms. Learned potentials proposed the structures, r²SCAN+rVV10 converged them, and any other method is a single point on those. RPBE has no dispersion term, so can put a state that dispersion binds, as it does a large adsorbed molecule, far too high. This sort missed our check against the temperatures at which chlorosilanes and TiCl₄ begin to etch fluoride powders, which tests only an order. Over 17 cases, the energy of an atom's whole removal from one flat face in r²SCAN+rVV10 put 28 of 38 like pairs (74%) in the measured order, where the mark was 75% and chance gives 50%. Those cases rest on seven slabs, and no other ligand or sort of surface was tested. With two or more ligands on the atom, one search alone can miss a far lower form. "], "members": [{"member": "CoCl₂", "note": "[surface] + Hacac → [Co with 1 acac] + HCl. acac is acetylacetonate. HSE06-D3(BJ) is less sure here.", "r²SCAN+rVV10": 0.2, "HSE06-D3(BJ)": 0.31, "rev-vdW-DF2": 0.27, "RPBE": 0.84}, {"member": "FeCl₂", "note": "[surface] + Hacac → [Fe with 1 acac] + HCl. acac is acetylacetonate. HSE06-D3(BJ), RPBE and rev-vdW-DF2 are less sure here. Its own record lists a doubt.", "r²SCAN+rVV10": 0.05, "HSE06-D3(BJ)": 0.15, "rev-vdW-DF2": 0.23, "RPBE": 0.73}, {"member": "MgCl₂", "note": "[surface] + Hacac → [Mg with 1 acac] + HCl. acac is acetylacetonate.", "r²SCAN+rVV10": -0.13, "HSE06-D3(BJ)": -0.08, "rev-vdW-DF2": -0.09, "RPBE": 0.37, "ωB97M-V": -0.23}, {"member": "MnCl₂", "note": "[surface] + Hacac → [Mn with 1 acac] + HCl. acac is acetylacetonate.", "r²SCAN+rVV10": 0.18, "HSE06-D3(BJ)": 0.25, "rev-vdW-DF2": 0.24, "RPBE": 0.74, "ωB97M-V": 0.09}, {"member": "NiCl₂", "note": "[surface] + Hacac → [Ni with 1 acac] + HCl. acac is acetylacetonate. HSE06-D3(BJ) is less sure here.", "r²SCAN+rVV10": 0.16, "HSE06-D3(BJ)": 0.29, "rev-vdW-DF2": 0.31, "RPBE": 0.84, "ωB97M-V": 0.07}], "agreement": {"margin": 0.03, "all methods but RPBE": {"on_each_member's_sign": {"agree": 5, "disagree": 0}, "on_each_pair's_order": {"agree": 6, "disagree": 1, "too_close_to_tell": 3}}, "all methods": {"on_each_member's_sign": {"agree": 4, "disagree": 1}, "on_each_pair's_order": {"agree": 6, "disagree": 1, "too_close_to_tell": 3}}, "HSE06-D3(BJ) against r²SCAN+rVV10": {"on_each_member's_sign": {"agree": 5, "disagree": 0}, "on_each_pair's_order": {"agree": 7, "disagree": 0, "too_close_to_tell": 3}, "mean_difference": 0.092, "mean_absolute_difference_as_percent_of_the_mean_size": 63.9, "mean_absolute_difference_in_changes_between_members_as_percent_of_their_mean_size": 25.3}, "rev-vdW-DF2 against r²SCAN+rVV10": {"on_each_member's_sign": {"agree": 5, "disagree": 0}, "on_each_pair's_order": {"agree": 6, "disagree": 1, "too_close_to_tell": 3}, "mean_difference": 0.1, "mean_absolute_difference_as_percent_of_the_mean_size": 69.4, "mean_absolute_difference_in_changes_between_members_as_percent_of_their_mean_size": 46.8}, "ωB97M-V against r²SCAN+rVV10": {"on_each_member's_sign": {"agree": 3, "disagree": 0}, "on_each_pair's_order": {"agree": 2, "disagree": 0, "too_close_to_tell": 1}, "mean_difference": -0.0933, "mean_absolute_difference_as_percent_of_the_mean_size": 59.6, "mean_absolute_difference_in_changes_between_members_as_percent_of_their_mean_size": 3.2}, "RPBE against r²SCAN+rVV10": {"on_each_member's_sign": {"agree": 4, "disagree": 1}, "on_each_pair's_order": {"agree": 6, "disagree": 0, "too_close_to_tell": 4}, "mean_difference": 0.612, "mean_absolute_difference_as_percent_of_the_mean_size": 425.0, "mean_absolute_difference_in_changes_between_members_as_percent_of_their_mean_size": 60.8}}}, {"quantity": "the energy for the atom to leave with its ligands, in eV", "methods_and_checks": ["A model of a step in thermal atomic layer etching. Materials and reagents are varied systematically, so this pair needn't be a known or workable etch. Each value is the energy of its equation's right side less the left, so a large positive one is a very unfavourable step. What isn't in square brackets is a gas. Each gas is the one written molecule, though some would condense or form dimers, as those of Al and Ga do strongly. Plane-wave PAW DFT, with no zero-point terms. Learned potentials proposed the structures, r²SCAN+rVV10 converged them, and any other method is a single point on those. RPBE has no dispersion term, so can put a state that dispersion binds, as it does a large adsorbed molecule, far too high. This sort missed our check against the temperatures at which chlorosilanes and TiCl₄ begin to etch fluoride powders, which tests only an order. Over 17 cases, the energy of an atom's whole removal from one flat face in r²SCAN+rVV10 put 28 of 38 like pairs (74%) in the measured order, where the mark was 75% and chance gives 50%. Those cases rest on seven slabs, and no other ligand or sort of surface was tested. With two or more ligands on the atom, one search alone can miss a far lower form. "], "members": [{"member": "CoCl₂", "note": "[Co with 1 acac] → [vacancy] + CoCl(acac). HSE06-D3(BJ) is less sure here.", "r²SCAN+rVV10": 2.25, "HSE06-D3(BJ)": 2.4, "rev-vdW-DF2": 1.54, "RPBE": -0.12}, {"member": "FeCl₂", "note": "[Fe with 1 acac] → [vacancy] + FeCl(acac). HSE06-D3(BJ), RPBE and rev-vdW-DF2 are less sure here. Its own record lists a doubt.", "r²SCAN+rVV10": 1.97, "HSE06-D3(BJ)": 3.11, "rev-vdW-DF2": 1.0, "RPBE": -0.65}, {"member": "MgCl₂", "note": "[Mg with 1 acac] → [vacancy] + MgCl(acac).", "r²SCAN+rVV10": 2.83, "HSE06-D3(BJ)": 2.9, "rev-vdW-DF2": 2.53, "RPBE": 1.09, "ωB97M-V": 2.91}, {"member": "MnCl₂", "note": "[Mn with 1 acac] → [vacancy] + MnCl(acac).", "r²SCAN+rVV10": 2.48, "HSE06-D3(BJ)": 2.63, "rev-vdW-DF2": 1.97, "RPBE": 0.37, "ωB97M-V": 2.76}, {"member": "NiCl₂", "note": "[Ni with 1 acac] → [vacancy] + NiCl(acac). HSE06-D3(BJ) is less sure here.", "r²SCAN+rVV10": 2.94, "HSE06-D3(BJ)": 2.74, "rev-vdW-DF2": 2.31, "RPBE": 0.54, "ωB97M-V": 3.05}], "agreement": {"margin": 0.03, "all methods but RPBE": {"on_each_member's_sign": {"agree": 5, "disagree": 0}, "on_each_pair's_order": {"agree": 5, "disagree": 5}}, "all methods": {"on_each_member's_sign": {"agree": 3, "disagree": 2}, "on_each_pair's_order": {"agree": 5, "disagree": 5}}, "HSE06-D3(BJ) against r²SCAN+rVV10": {"on_each_member's_sign": {"agree": 5, "disagree": 0}, "on_each_pair's_order": {"agree": 5, "disagree": 5}, "mean_difference": 0.262, "mean_absolute_difference_as_percent_of_the_mean_size": 13.7, "mean_absolute_difference_in_changes_between_members_as_percent_of_their_mean_size": 109.5}, "rev-vdW-DF2 against r²SCAN+rVV10": {"on_each_member's_sign": {"agree": 5, "disagree": 0}, "on_each_pair's_order": {"agree": 9, "disagree": 1}, "mean_difference": -0.624, "mean_absolute_difference_as_percent_of_the_mean_size": 25.0, "mean_absolute_difference_in_changes_between_members_as_percent_of_their_mean_size": 61.1}, "ωB97M-V against r²SCAN+rVV10": {"on_each_member's_sign": {"agree": 3, "disagree": 0}, "on_each_pair's_order": {"agree": 3, "disagree": 0}, "mean_difference": 0.157, "mean_absolute_difference_as_percent_of_the_mean_size": 5.7, "mean_absolute_difference_in_changes_between_members_as_percent_of_their_mean_size": 43.5}, "RPBE against r²SCAN+rVV10": {"on_each_member's_sign": {"agree": 3, "disagree": 2}, "on_each_pair's_order": {"agree": 9, "disagree": 1}, "mean_difference": -2.25, "mean_absolute_difference_as_percent_of_the_mean_size": 90.1, "mean_absolute_difference_in_changes_between_members_as_percent_of_their_mean_size": 81.3}}}, {"quantity": "the energy of the whole removal from this site, in eV", "methods_and_checks": ["A model of a step in thermal atomic layer etching. Materials and reagents are varied systematically, so this pair needn't be a known or workable etch. Each value is the energy of its equation's right side less the left, so a large positive one is a very unfavourable step. What isn't in square brackets is a gas. Each gas is the one written molecule, though some would condense or form dimers, as those of Al and Ga do strongly. Plane-wave PAW DFT, with no zero-point terms. Learned potentials proposed the structures, r²SCAN+rVV10 converged them, and any other method is a single point on those. RPBE has no dispersion term, so can put a state that dispersion binds, as it does a large adsorbed molecule, far too high. This sort missed our check against the temperatures at which chlorosilanes and TiCl₄ begin to etch fluoride powders, which tests only an order. Over 17 cases, the energy of an atom's whole removal from one flat face in r²SCAN+rVV10 put 28 of 38 like pairs (74%) in the measured order, where the mark was 75% and chance gives 50%. Those cases rest on seven slabs, and no other ligand or sort of surface was tested. With two or more ligands on the atom, one search alone can miss a far lower form. "], "members": [{"member": "CoCl₂", "note": "[surface] + Hacac → [vacancy] + CoCl(acac) + HCl. HSE06-D3(BJ) is less sure here.", "r²SCAN+rVV10": 2.45, "HSE06-D3(BJ)": 2.72, "rev-vdW-DF2": 1.81, "RPBE": 0.73, "ωB97M-V": 2.76}, {"member": "FeCl₂", "note": "[surface] + Hacac → [vacancy] + FeCl(acac) + HCl. HSE06-D3(BJ), RPBE and rev-vdW-DF2 are less sure here. Its own record lists a doubt.", "r²SCAN+rVV10": 2.02, "HSE06-D3(BJ)": 3.26, "rev-vdW-DF2": 1.23, "RPBE": 0.08}, {"member": "MgCl₂", "note": "[surface] + Hacac → [vacancy] + MgCl(acac) + HCl.", "r²SCAN+rVV10": 2.7, "HSE06-D3(BJ)": 2.82, "rev-vdW-DF2": 2.44, "RPBE": 1.46, "ωB97M-V": 2.68}, {"member": "MnCl₂", "note": "[surface] + Hacac → [vacancy] + MnCl(acac) + HCl.", "r²SCAN+rVV10": 2.65, "HSE06-D3(BJ)": 2.88, "rev-vdW-DF2": 2.21, "RPBE": 1.11, "ωB97M-V": 2.84}, {"member": "NiCl₂", "note": "[surface] + Hacac → [vacancy] + NiCl(acac) + HCl.", "r²SCAN+rVV10": 3.1, "HSE06-D3(BJ)": 3.03, "rev-vdW-DF2": 2.61, "RPBE": 1.38, "ωB97M-V": 3.12}], "agreement": {"margin": 0.03, "all methods but RPBE": {"on_each_member's_sign": {"agree": 5, "disagree": 0}, "on_each_pair's_order": {"agree": 4, "disagree": 6}}, "all methods": {"on_each_member's_sign": {"agree": 5, "disagree": 0}, "on_each_pair's_order": {"agree": 3, "disagree": 7}}, "HSE06-D3(BJ) against r²SCAN+rVV10": {"on_each_member's_sign": {"agree": 5, "disagree": 0}, "on_each_pair's_order": {"agree": 5, "disagree": 5}, "mean_difference": 0.358, "mean_absolute_difference_as_percent_of_the_mean_size": 14.9, "mean_absolute_difference_in_changes_between_members_as_percent_of_their_mean_size": 114.9}, "rev-vdW-DF2 against r²SCAN+rVV10": {"on_each_member's_sign": {"agree": 5, "disagree": 0}, "on_each_pair's_order": {"agree": 10, "disagree": 0}, "mean_difference": -0.524, "mean_absolute_difference_as_percent_of_the_mean_size": 20.3, "mean_absolute_difference_in_changes_between_members_as_percent_of_their_mean_size": 52.3}, "ωB97M-V against r²SCAN+rVV10": {"on_each_member's_sign": {"agree": 4, "disagree": 0}, "on_each_pair's_order": {"agree": 4, "disagree": 2}, "mean_difference": 0.125, "mean_absolute_difference_as_percent_of_the_mean_size": 5.0, "mean_absolute_difference_in_changes_between_members_as_percent_of_their_mean_size": 58.0}, "RPBE against r²SCAN+rVV10": {"on_each_member's_sign": {"agree": 5, "disagree": 0}, "on_each_pair's_order": {"agree": 9, "disagree": 1}, "mean_difference": -1.63, "mean_absolute_difference_as_percent_of_the_mean_size": 63.2, "mean_absolute_difference_in_changes_between_members_as_percent_of_their_mean_size": 65.6}}}, {"quantity": "the energy of the whole removal from the bulk crystal, in eV", "methods_and_checks": ["A model of a step in thermal atomic layer etching. Materials and reagents are varied systematically, so this pair needn't be a known or workable etch. Each value is the energy of its equation's right side less the left, so a large positive one is a very unfavourable step. What isn't in square brackets is a gas. Each gas is the one written molecule, though some would condense or form dimers, as those of Al and Ga do strongly. Plane-wave PAW DFT, with no zero-point terms. Learned potentials proposed the structures, r²SCAN+rVV10 converged them, and any other method is a single point on those. RPBE has no dispersion term, so can put a state that dispersion binds, as it does a large adsorbed molecule, far too high. This sort missed our check against the temperatures at which chlorosilanes and TiCl₄ begin to etch fluoride powders, which tests only an order. Over 17 cases, the energy of an atom's whole removal from one flat face in r²SCAN+rVV10 put 28 of 38 like pairs (74%) in the measured order, where the mark was 75% and chance gives 50%. Those cases rest on seven slabs, and no other ligand or sort of surface was tested. With two or more ligands on the atom, one search alone can miss a far lower form. "], "members": [{"member": "CoCl₂", "note": "[Co's share of the crystal] + Hacac → CoCl(acac) + HCl.", "r²SCAN+rVV10": 1.91, "HSE06-D3(BJ)": 2.04, "rev-vdW-DF2": 1.58, "RPBE": 0.62, "ωB97M-V": 2.03}, {"member": "FeCl₂", "note": "[Fe's share of the crystal] + Hacac → FeCl(acac) + HCl. rev-vdW-DF2 is less sure here. Its own record lists a doubt.", "r²SCAN+rVV10": 1.77, "HSE06-D3(BJ)": 1.97, "rev-vdW-DF2": 1.6, "RPBE": 0.57}, {"member": "MgCl₂", "note": "[Mg's share of the crystal] + Hacac → MgCl(acac) + HCl.", "r²SCAN+rVV10": 2.02, "HSE06-D3(BJ)": 2.13, "rev-vdW-DF2": 1.79, "RPBE": 1.0, "ωB97M-V": 1.99}, {"member": "MnCl₂", "note": "[Mn's share of the crystal] + Hacac → MnCl(acac) + HCl.", "r²SCAN+rVV10": 2.13, "HSE06-D3(BJ)": 2.28, "rev-vdW-DF2": 1.8, "RPBE": 0.9, "ωB97M-V": 2.23}, {"member": "NiCl₂", "note": "[Ni's share of the crystal] + Hacac → NiCl(acac) + HCl.", "r²SCAN+rVV10": 2.29, "HSE06-D3(BJ)": 2.29, "rev-vdW-DF2": 1.89, "RPBE": 0.88, "ωB97M-V": 2.28}], "agreement": {"margin": 0.03, "all methods but RPBE": {"on_each_member's_sign": {"agree": 5, "disagree": 0}, "on_each_pair's_order": {"agree": 6, "disagree": 1, "too_close_to_tell": 3}}, "all methods": {"on_each_member's_sign": {"agree": 5, "disagree": 0}, "on_each_pair's_order": {"agree": 5, "disagree": 3, "too_close_to_tell": 2}}, "HSE06-D3(BJ) against r²SCAN+rVV10": {"on_each_member's_sign": {"agree": 5, "disagree": 0}, "on_each_pair's_order": {"agree": 9, "disagree": 0, "too_close_to_tell": 1}, "mean_difference": 0.118, "mean_absolute_difference_as_percent_of_the_mean_size": 5.8, "mean_absolute_difference_in_changes_between_members_as_percent_of_their_mean_size": 34.9}, "rev-vdW-DF2 against r²SCAN+rVV10": {"on_each_member's_sign": {"agree": 5, "disagree": 0}, "on_each_pair's_order": {"agree": 8, "disagree": 0, "too_close_to_tell": 2}, "mean_difference": -0.292, "mean_absolute_difference_as_percent_of_the_mean_size": 14.4, "mean_absolute_difference_in_changes_between_members_as_percent_of_their_mean_size": 44.4}, "ωB97M-V against r²SCAN+rVV10": {"on_each_member's_sign": {"agree": 4, "disagree": 0}, "on_each_pair's_order": {"agree": 5, "disagree": 1}, "mean_difference": 0.045, "mean_absolute_difference_as_percent_of_the_mean_size": 3.1, "mean_absolute_difference_in_changes_between_members_as_percent_of_their_mean_size": 44.8}, "RPBE against r²SCAN+rVV10": {"on_each_member's_sign": {"agree": 5, "disagree": 0}, "on_each_pair's_order": {"agree": 7, "disagree": 2, "too_close_to_tell": 1}, "mean_difference": -1.23, "mean_absolute_difference_as_percent_of_the_mean_size": 60.8, "mean_absolute_difference_in_changes_between_members_as_percent_of_their_mean_size": 69.0}}}]}